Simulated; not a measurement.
{"formula": "TlSrCrF6", "space_group": "Imma", "property": "relaxed structure and formation energy", "method": {"name": "r²SCAN+U (U = 1 eV on Cr)", "program": "our DFT code", "known_error": "On oxides and halides with a U in our tests, it missed measured formation enthalpies by 0.03 eV per atom and volumes by 1% on average. Its competing phases and elements may have used any of our builds. Put on one zero, their energies agreed within 0.13 meV per atom in nine of ten, but about one magnetic run in fifty ended in another state."}, "notes": ["A learned potential took the relaxation's first steps, and DFT finished it. No distortion of lower symmetry was looked for, except any that an order of spins or orbitals brings, so the crystal may be unstable against one.", "The values with spin–orbit coupling rest on a further run, with no atom moved and the spins started along c. All the others leave it out. In our tests on six compounds, our DFT code and VASP differed by 0.01 eV per atom on average in the coupling's effect on the formation energy.", "The hull is built from a list of measured and predicted phases of these elements, in the same method. Most of those were relaxed by a learned potential and then loosely by DFT, which in a few left the potential's cell as it was.", "The energies of the metals with a U, and of O₂, F₂ and Cl₂, each have a shift that is fitted to measured formation enthalpies.", "In our tests on fluorides of Cr and Co, the method favoured the metal's higher valence by about 0.2 eV per metal atom, which bears on the energy above the hull.", "A label such as F1 counts that element's sites, in the structure's order.", "Our list of phases has no other structure of this formula, so none was compared.", "In our tests on five chlorides and bromides, the gap in r²SCAN with a U was up to 1.5 eV too narrow. We have tested no fluoride, whose gap may be several eV too narrow.", "r²SCAN+U can choose the wrong magnetic order, or give one to a crystal that really has none."], "caution": "Some of these results are doubtful; see the notes after them.", "structure": {"cell": {"a": 7.356, "b": 8.009, "c": 10.037}, "sites": [["Tl", "4e", 0, 0.25, 0.5969], ["Sr", "4a", 0, 0, 0], ["Cr", "4c", 0.25, 0.25, 0.25], ["F", "4e", 0, 0.25, 0.1863], ["F", "4e", 0, 0.25, 0.8745], ["F", "16j", 0.2125, 0.083, 0.3805]], "relaxed_in": "r²SCAN+U (U = 1 eV on Cr)", "before_relaxation": {"source": "a calculated one from the Alexandria database", "space_group": "Imma", "cell": {"a": 7.543, "b": 8.098, "c": 10.268}, "sites": [["Tl", "4e", 0, 0.25, 0.6018], ["Sr", "4a", 0, 0, 0], ["Cr", "4c", 0.25, 0.25, 0.25], ["F", "4e", 0, 0.25, 0.1897], ["F", "4e", 0, 0.25, 0.8753], ["F", "16j", 0.2175, 0.0816, 0.3806]]}}, "values": {"formation_energy_eV_per_atom": -3.2, "energy_above_hull_meV_per_atom": 36, "band_gap_eV": 2.86, "gap_is_direct": false, "least_direct_gap_eV": 2.96, "density_g_per_cm3": 5.14, "volume_Å3_per_atom": 16.43, "magnetic_order": "ferromagnetic", "kind_of_order_is_decided_in_this_method": false, "net_moment_μB_per_formula_unit": 3.0, "formation_energy_with_spin_orbit_eV_per_atom": -3.177, "band_gap_with_spin_orbit_eV": 2.86, "dimensions_of_bonding": 3, "is_polar": false, "nearest_neighbours_Å": {"Cr–F": 1.89, "Sr–F": 2.37, "Tl–F": 2.79}, "neighbours": {"Tl": "9 F (1 at 2.79, 4 at 2.99 and 4 at 3.10 Å) [2 more F at 3.69 Å]", "Sr": "8 F (2 at 2.37, 4 at 2.52 and 2 at 2.74 Å) [distorted SrF₈ hexagonal bipyramid]", "Cr": "6 F (4 at 1.89 and 2 at 1.95 Å) [CrF₆ octahedron, angles 85 to 95°]", "F1": "2 Cr at 1.95 Å (142° apart) and 2 Sr at 2.74 Å", "F2": "2 Sr at 2.37 Å (116° apart) and 1 Tl at 2.79 Å", "F3": "1 Cr at 1.89 Å, 1 Sr at 2.52 Å and 2 Tl at 2.99 and 3.10 Å"}, "shortest_distances_of_other_pairs_Å": {"Cr–Cr": 3.68, "Sr–Cr": 3.7, "Tl–Cr": 3.94}, "lowest_mixture_of_other_formulas": [{"formula": "TlCrF4", "space_group": "C2/c", "share_of_atoms": 0.667, "formation_energy_eV_per_atom": -2.726, "structure_is_by_analogy": true}, {"formula": "SrF2", "space_group": "Fm-3m", "share_of_atoms": 0.333, "formation_energy_eV_per_atom": -4.254, "structure_is_from": "the Materials Project"}], "energy_above_that_mixture_meV_per_atom": 36}, "notes_on_the_results": {"notes": ["Another state ties with parallel spins, which are shown by convention.", "Through its 9 F, Tl shares faces with 2 Tl, edges with 4 Sr and 2 Cr, and corners with 2 Sr and 4 Cr. Through its 8 F, Sr shares edges with 4 Tl, 2 Sr and 4 Cr, and corners with 2 Tl. Through its 6 F, Cr shares edges with 2 Tl and 4 Sr, and corners with 4 Tl and 2 Cr (Cr–F–Cr 142°).", "The formation energy is relative to hcp Tl, fcc Sr (ferromagnetic in r²SCAN, unlike the real metal; the moments lower that metal by about 8 meV per Sr atom), Cr's fitted energy and F₂'s fitted energy.", "The magnetic order is undecided, since the lowest states are too close to rank with confidence.", "The gap depends on the order: in r²SCAN+U and on the same k-points, another state, with opposed spins and no net moment, has a gap that is 0.16 eV wider.", "Occupations of the d shells' natural orbitals, out of 1 for each spin, with U = 1 eV on Cr: Cr, majority 0.98 × 2, 0.97, 0.27, 0.22 and minority 0.22, 0.18, 0.10, 0.08 × 2.", "The band gap is indirect, from the zone-boundary point k = (0, 0, 1) to Γ. Both edges of the gap belong to the majority spin. The least direct gap within one spin lies at the zone-boundary point k = (0, 0, 1). Here k is in the reciprocal axes of the conventional cell."]}, "run_times": {"relaxation_and_ground_state": ["The learned potential PET-OMat, first guess at the structure, which DFT may not use (18 atoms): 10 s on 4 vCPUs (AMD EPYC).", "Our DFT code, r²SCAN+U single point, 7 runs: from 13 s (18 atoms, 3×3×3 k-mesh, spin-polarised) to 59 s (36 atoms, 16 k-points, spin-polarised, light settings) on 4 vCPUs (Intel Xeon), summing to 3.4 min.", "Our DFT code, r²SCAN+U single point, 4 runs (spin-polarised, light settings): from 10 s (36 atoms, 16 k-points) to 22 s (72 atoms, 8 k-points) on 16 vCPUs (Intel Xeon), summing to 57 s.", "Our DFT code, r²SCAN+U relaxation, 4 runs (spin-polarised): from 16 s (18 atoms, 3×3×3 k-mesh, 7 steps) to 41 s (36 atoms, 72 k-points, 2 steps) on 16 vCPUs (Intel Xeon), summing to 1.8 min.", "Our DFT code, r²SCAN+U single point with band energies, 2 runs (18 atoms, 144 k-points, spin-polarised): 14 s (bands at 54 k-points) and 20 s (bands at 14 k-points) on 16 vCPUs.", "Our DFT code, r²SCAN+U single point with band energies (18 atoms, 3×3×3 k-mesh, bands at 13 k-points, spin-polarised): 23 s on 4 vCPUs (Intel Xeon).", "Our DFT code, r²SCAN+U+SOC single point with band energies (18 atoms, 3×3×3 k-mesh, bands at 13 k-points): 32 s on 16 vCPUs (Intel Xeon).", "Together these used 77 vCPU-minutes."]}}